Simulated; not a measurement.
{"formula": "LiTlSnSe2", "space_group": "C2/m", "property": "orbital make-up of the electronic states", "method": {"name": "r²SCAN+rVV10, with Löwdin's projections of the states", "program": "our DFT code", "known_error": "In our tests on 61 crystals, our DFT code and VASP agreed within 0.05 eV on a centre and 1 point on a share nine times in ten, but another choice of orbitals often changes a share by 10 to 60% of itself, and typically moves a centre by 0.1 eV, or by 0.3 for an early metal's d and 0.7 for a metal's p."}, "notes": ["Our DFT code projects the states on free atoms' orbitals, made orthogonal by Löwdin's method, and our own script averages over energy, so counts and shares are approximate.", "A shell's centre is the mean energy of the middle 80% of its filled states, over all its element's atoms, and its marks are the means around their 10% and 90% points. Its count includes its share of the bonds, so a formally empty shell has one too.", "Energies are from the valence-band top, and states are counted down to −17 eV. A shell may have gaps between its marks, so its centre is a mean and needn't be a level. Weight in a distant band can pull a mark far out, and the centre too.", "The shares of the highest filled and the lowest empty state are means over any states that are degenerate with them. Those within 0.3 eV can differ, since a flatter band nearby can outweigh that state.", "The rest of the states lies in shells that aren't named, such as most elements' outer s, or in no orbital, as between the atoms. Most metals' empty p shells aren't projected on, so their neighbours' counts and shares take in part of that weight.", "These states are calculated without spin–orbit coupling, which would split Se 4p, Sn 5p and Tl 6p.", "The remaining notes are on the crystal's structure and ground state.", "Without spin–orbit coupling, a narrow gap in r²SCAN+rVV10 of a compound of Sb, Te, Hg or Tl can be too wide as well as too narrow."], "structure": {"cell": {"a": 16.46, "b": 4.142, "c": 10.002, "beta": 127.75}, "sites": [["Li", "4i", 0.0687, 0, 0.1825], ["Tl", "4i", 0.1972, 0, 0.6523], ["Sn", "4i", 0.4158, 0, 0.2146], ["Se", "4i", 0.1337, 0, 0.0025], ["Se", "4i", 0.3826, 0, 0.6411]], "relaxed_in": "r²SCAN+rVV10", "starting_structure": "a calculated one from the Alexandria database"}, "values": {"filled_shells": {"Tl 6s": {"electrons_per_atom": 1.8, "centre_eV": -4.91, "lower_mark_eV": -6.8, "upper_mark_eV": -1.2}, "Tl 6p": {"electrons_per_atom": 1.1, "centre_eV": null, "lower_mark_eV": null, "upper_mark_eV": -1.3}, "Sn 5s": {"electrons_per_atom": 1.7, "centre_eV": -6.2, "lower_mark_eV": -9.6, "upper_mark_eV": -1.2}, "Sn 5p": {"electrons_per_atom": 1.9, "centre_eV": null, "lower_mark_eV": null, "upper_mark_eV": -1.2}, "Se 4p": {"electrons_per_atom": 4.7, "centre_eV": -2.53, "lower_mark_eV": -5.3, "upper_mark_eV": -1.1}}, "shares_within_0.3_eV_of_the_valence_band_top_percent": {"Se 4p": 54, "Tl 6s": 17, "Sn 5s": 14, "Sn 5p": 8, "Tl 6p": 2, "the rest": 4}, "shares_within_0.3_eV_of_the_conduction_band_bottom_percent": {"Tl 6p": 34, "Sn 5p": 32, "Se 4p": 15, "Sn 5s": 5, "Tl 6s": 2, "the rest": 12}, "shares_of_the_highest_filled_state_percent": {"Se 4p": 54, "Tl 6s": 19, "Sn 5s": 15, "Sn 5p": 7, "the rest": 6}, "shares_of_the_lowest_empty_state_percent": {"Sn 5p": 33, "Tl 6p": 24, "Se 4p": 15, "Sn 5s": 14, "the rest": 15}}, "ground_state": {"method": "r²SCAN+rVV10", "program": "our DFT code", "energy_above_hull_meV_per_atom": 29, "magnetic_order": "none"}, "notes_on_the_results": {"notes": ["Part of Tl 6p lies far down, among the s bands, which pull its lower mark down to −12.4 eV, and can pull its centre too, which comes out at −4.12 eV, so neither is given as a value.", "Part of Sn 5p lies far down, among the s bands, which pull its lower mark down to −11.2 eV, and can pull its centre too, which comes out at −3.68 eV, so neither is given as a value."]}, "run_times": {"this_property": ["Our DFT code, r²SCAN+rVV10 single point with density of states (10 atoms, 8×8×8 k-mesh, 15×15×15 k-mesh for the density of states): 2.9 min on 16 vCPUs (Intel Xeon)."]}}